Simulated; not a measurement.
{"formula": "CdZn2Te3", "space_group": "Cc", "property": "point defect", "of": {"defect": "Al on Zn's site", "site": ["Zn", "4a", 0.0006, 0.4169, 0.0019]}, "method": {"name": "DD-RSH-CAM supercell at one k-point, with the atoms held where r²SCAN+rVV10 left them after a search in PBEsol, and corrected for its size", "program": "VASP 6.6.1, with our DFT code for the band gap and the permittivities, and pydefect 0.10.1 for the correction", "known_error": "Seventeen donors' levels were 0.19 eV from measured ones on average, but the six deeper than 0.1 eV were 0.4 off and the worst 1.7."}, "notes": ["Charges from +1 to −1 were calculated, in a supercell of 48 atoms whose images lie 11.6 Å apart. There, at one mean-value k-point, away from Γ, VASP relaxed 13 defect structures with PBEsol, and then, with r²SCAN+rVV10, the best at each charge that the defect held. A relaxation stops, often at its first step in the second functional, once it is predicted to gain under 4 meV more in the first or 8 meV in the second, and that gain is counted. One that runs out of steps may have up to 50 meV left. The size correction (after Kumagai and Oba) uses a static permittivity of 10.4 to 10.5 by axis. Of two sites it is on the one that is lowest at a charge of +1, by 0.01 eV in PBEsol. Its other charges were started only there, and on another site its levels may differ.", "Only the nearest neighbours are listed, so longer bonds may be left out.", "The remaining notes are on the crystal's structure and ground state.", "The gap in r²SCAN+rVV10 is typically 20 to 30% too narrow, by our tests.", "With spin–orbit coupling a gap in r²SCAN+rVV10 is usually too narrow, so it needn't be nearer the real one than the gap without."], "caution": "Some of these results are doubtful; see the notes after them.", "values": {"host_band_gap_eV": 2.45, "stable_charges": [1, -1], "further_charges_may_be_stable": true, "transition_levels": [{"charges": "+1/-1", "above_valence_band_eV": 2.4, "below_conduction_band_eV": 0.05}]}, "structure": {"cell": {"a": 7.614, "b": 13.23, "c": 7.596, "beta": 109.18}, "sites": [["Cd", "4a", 0, 0.086, 0], ["Zn", "4a", 0.0006, 0.4169, 0.0019], ["Zn", "4a", 0.0008, 0.2542, 0.5026], ["Te", "4a", 0.1092, 0.4183, 0.3699], ["Te", "4a", 0.133, 0.2598, 0.8716], ["Te", "4a", 0.1357, 0.0927, 0.3904]], "relaxed_in": "r²SCAN+rVV10", "starting_structure": "a calculated one from the Alexandria database"}, "ground_state": {"method": "r²SCAN+rVV10", "program": "our DFT code", "energy_above_hull_meV_per_atom": 5, "magnetic_order": "none"}, "notes_on_the_results": {"notes": ["VASP then ran DD-RSH-CAM on three of the defect's structures and on the perfect cell, with the atoms held. Those are the states that were stable in r²SCAN or might become so, and the hybrid hasn't tested any other charge. The valence-band top is the perfect cell's highest level, moved by r²SCAN's step from its k-point to the true top, and the gap of 2.5 eV is DD-RSH-CAM's by our DFT code. These values leave out spin–orbit coupling, which narrows the ground state's gap by 0.27 eV. DD-RSH-CAM's share of exact exchange falls from 100% at short range to 13% at long range, which is the inverse of the crystal's electronic permittivity, and is half way between at 0.4 Å.", "As the Fermi level rises through the gap, the defect's charge goes from +1 to −1. (+1/−1) lies 2.40 eV above the valence-band top and 0.05 eV below the conduction-band bottom. It takes more than one electron at once, but there the charge 0 lies 0.03 eV higher by a hydrogen-like estimate, so near that a negative U isn't shown.", "Counting from the valence-band top, the study from r²SCAN+rVV10's energies, in HSE06's gap of 2.0 eV, has (+1/0) shallow, about 0.015 eV from the conduction-band bottom by a hydrogen-like model.", "At a charge of +1, it has 4 Te at 2.63 to 2.66 Å, where Zn had 4 Te at 2.64 Å. At a charge of −1, it has 3 Te at 2.76 to 2.83 Å, 2 Cd at 2.90 to 3.02 Å and 1 Zn at 3.22 Å, where Zn had 4 Te at 2.64 Å (of which 1 Te is now 4.21 Å away), and lies 1.8 Å off the site.", "A charge of 0 came out stable in r²SCAN, and here its energy is only an estimate, so the level that skips it may be false.", "The level (+1/−1) lies so near the conduction-band bottom that the charge −1 may not be stable."]}, "run_times": {"this_property": ["Our DFT code, r²SCAN DFPT permittivity and Born charges with their ground state (12 atoms, 36 k-points, 135-point k-mesh for the density and further k-points of its own for the field's response): 4.3 min on 16 vCPUs (AMD EPYC).", "Our DFT code, RPA@r²SCAN dielectric matrix at one q-point with its ground state (12 atoms, 1 k-point, 1,507 empty bands, 150 eV screening cutoff): 30 s on 16 vCPUs (AMD EPYC).", "Our DFT code, DD-RSH-CAM single point (12 atoms, 3×3×3 k-mesh): 2.1 min on 16 vCPUs (AMD EPYC).", "Our DFT code, r²SCAN single point, 2 runs (12 atoms): 14 s (3×3×3 k-mesh) and 1.9 min (5×5×5 k-mesh) on 4 vCPUs.", "Our DFT code, r²SCAN single point with band energies (12 atoms, 3×3×3 k-mesh, bands at 72 k-points): 14 s on 16 vCPUs (AMD EPYC).", "Our DFT code, r²SCAN single point with band energies (12 atoms, 3×3×3 k-mesh, bands at 5 k-points): 17 s on 4 vCPUs (Intel Xeon Platinum 8488C).", "Our DFT code, HSE06 single point (12 atoms, 3×3×3 k-mesh): 80 s on 16 vCPUs (Intel Xeon).", "Our DFT code, r²SCAN single point with band energies (12 atoms, 4×4×4 k-mesh, bands at 4 k-points): 27 s on 4 vCPUs (Intel Xeon Platinum 8488C).", "Our DFT code, r²SCAN DFPT Γ-point phonons, permittivity and Born charges with their ground state (12 atoms, 36 k-points, 135-point k-mesh for the density and further k-points of its own for the field's response): 2.5 min on 16 vCPUs (AMD EPYC).", "pydefect, finite-size charge corrections, 17 runs: 2 to 3 s each on 4 vCPUs (AMD EPYC), summing to 36 s.", "Its runs, timed or not, include those on the perfect crystal, and the semilocal search for the defect's structures."]}}